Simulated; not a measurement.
{"material": "K₀.₅Ag₀.₅NbO₃/PbHf₀.₂₅Sn₀.₇₅O₃ on KTaO₃(001)", "family": "junctions of perovskite oxides", "design": {"substrate": "KTaO3", "face": "001", "first": "K0.5Ag0.5NbO3", "second": "PbHf0.25Sn0.75O3"}, "junction": "K₀.₅Ag₀.₅NbO₃/PbHf₀.₂₅Sn₀.₇₅O₃ on KTaO₃(001)", "structure": "perovskite", "substrate": "KTaO₃", "face": "(001)", "method": {"program": "dft", "version": "0.2.0 for most permittivities and relaxations of superlattices", "settings": "PAW at 520 eV. Each layer is relaxed in r²SCAN as a strained bulk crystal. Its band edges are those of a dielectric-dependent hybrid, which is PBE0 with its share of exact exchange set once to the inverse of the layer's electronic permittivity in r²SCAN. r²SCAN adds the shifts from a finer k-mesh and from spin–orbit coupling. The potentials at the atoms of an r²SCAN superlattice line up the two layers, whose middles are held while the interfaces relax, and the barriers are the mean of its two interfaces'."}, "check_against_measurements": {"summary": "The barrier for holes was compared with five measured junctions (Schafranek et al., 2011; Treske et al., 2015; Baniecki et al., 2017; Kim et al., 2019; Hoffmann et al., 2026), which are too few for a verdict. Two of the five are photoemission values that their authors think 0.3 and 0.4 eV too small, and two more junctions were left out since laboratories disagree. Its mean error was 0.58 eV in a value, more than the measured values' mean size of 0.34 eV, and 0.43 eV in a change between two junctions, which beats predicting no change (0.73 eV) only through one of the five. Two barriers calculated as 1.1 eV were measured as 0.16 and 0.30 eV, and one calculated as −0.54 eV as 0.15 eV. HSE06, which hadn't been chosen beforehand, did better on the same five, with 0.37 eV in a value and 0.16 eV in a change. The barrier for electrons did worse than predicting no change, with a mean error of 1.2 eV on six junctions, whose values were derived from valence offsets and gaps, or from tunnelling fits that their authors call underestimates (Kim et al., 2017 and 2019; Cho et al., 2021). Alloys and the gaps are unchecked.", "properties": {"barrier for holes": {"bar": "missed, with too few cases, an error in a change of 0.43 eV, against a bar of 0.35 and 0.73 for predicting no change, and an error in a value of 0.58 eV, against a bar of 0.17", "least_change_taken_as_resolved": "0.75 eV"}}, "failed": {"barrier for electrons": "an error in a change of 0.83 eV, against a bar of 0.13 and 0.27 for predicting no change"}}, "warnings": "An alloy is one small ordered cell, the interfaces are undoped, and the atoms don't vibrate. Whether a layer could be grown, or would relax its strain, separate or take another structure, is untested. Each bulk layer keeps a centre of inversion, so a ferroelectric is calculated unpolarised. The superlattice's free planes can polarise. In five junctions with a titanate, barring their moves in the plane changed the r²SCAN line-up by up to 0.05 eV. Relaxed in the DFT code's r²SCAN, eleven alloys' lattice constants lay from 0.1% below to 0.8% above the interpolated ones, so an alloy's strains can be out by that much. Two B cations in equal amounts are in rock-salt order, whose gap may be far from a random alloy's. The layers share an AO plane at one interface and a BO₂ plane at the other, and the barriers are the mean of the two. Those planes leave no charge even where the cations' valences differ, so any electron gas is left out.", "definitions": "The barrier for electrons is the second layer's conduction edge less the first's, and that for holes is the first's valence edge less the second's. Of the four methods, the last is the result, and the only one that the check against measurements speaks of. The substrate only sets the lattice in the plane. Strain is positive under tension, against a lattice that in an alloy is interpolated linearly between calculated ones.", "barriers_from_the_first_layer_into_the_second_eV": {"r²SCAN": {"electrons": 1.243, "holes": -0.19}, "HSE06": {"electrons": 1.155, "holes": -0.397}, "dielectric-dependent hybrid": {"electrons": 1.18, "holes": -0.241}, "that hybrid with spin–orbit coupling": {"electrons": 0.855, "holes": -0.218}}, "calculated_alignment": "staggered (type II)", "layers": [{"material": "K₀.₅Ag₀.₅NbO₃", "is_an_ordered_model_of_an_alloy": true, "strains_along_the_cell_vectors_in_the_plane_percent": [0.71, 0.71], "principal_strains_in_the_plane_percent": [0.71, 0.71], "strain_along_the_growth_percent": 0.28, "mean_bonds_A": {"Nb–O": 1.992}, "mean_B_O_B_angles_degrees": {"in the plane": 179.9, "across the plane": 179.9}, "electronic_permittivity_r2scan": 6.22, "share_of_exact_exchange": 0.161, "orbitals_of_the_edges_r2scan": {"valence": {"O 2p": 0.839, "Ag 4d": 0.159}, "conduction": {"Nb 4d": 1.0}}, "gap_eV": {"r²SCAN": 1.852, "HSE06": 2.738, "dielectric-dependent hybrid": 2.741, "that hybrid with spin–orbit coupling": 2.712}, "structure_before_relaxing_A": {"symbols": ["O", "O", "O", "O", "O", "O", "O", "O", "O", "O", "O", "O", "Nb", "Nb", "Nb", "Nb", "K", "Ag", "K", "Ag"], "cell": [[5.643, 0.0, 0.0], [0.0, 5.643, 0.0], [0.0, 0.0, 7.890251]], "positions": [[1.269675, 1.551825, -0.197252], [4.091175, 1.269675, 0.197252], [1.551825, 4.373325, -0.197252], [4.373325, 4.091175, 0.197252], [0.282156, 0.0, 1.972563], [2.539344, 2.8215, 1.972563], [1.269675, 1.551825, 4.142378], [4.091175, 1.269675, 3.747873], [1.551825, 4.373325, 4.142378], [4.373325, 4.091175, 3.747873], [-0.282156, 0.0, 5.917688], [3.103656, 2.8215, 5.917688], [0.0, 0.0, 0.0], [2.8215, 2.8215, 0.0], [0.0, 0.0, 3.945125], [2.8215, 2.8215, 3.945125], [2.8215, 0.0, 1.972563], [0.0, 2.8215, 1.972563], [2.8215, 0.0, 5.917688], [0.0, 2.8215, 5.917688]]}, "structure_after_relaxing_A": {"symbols": ["O", "O", "O", "O", "O", "O", "O", "O", "O", "O", "O", "O", "Nb", "Nb", "Nb", "Nb", "K", "Ag", "K", "Ag"], "cell": [[5.643, 0.0, 0.0], [0.0, 5.643, 0.0], [0.0, 0.0, 7.945979]], "positions": [[1.410889, 1.410608, 7.944227], [4.233375, 1.411869, -0.001433], [1.409625, 4.231131, 7.947412], [4.232111, 4.232392, 0.001752], [0.000148, 0.002683, 1.986495], [2.821176, 2.819613, 1.986495], [1.410889, 1.410608, 3.974741], [4.233375, 1.411869, 3.974423], [1.409625, 4.231131, 3.971556], [4.232111, 4.232392, 3.971238], [5.642852, -0.002683, 5.959484], [2.821824, 2.823387, 5.959484], [0.0, 0.0, 0.0], [2.8215, 2.8215, 0.0], [0.0, 0.0, 3.972989], [2.8215, 2.8215, 3.972989], [2.821511, 5e-05, 1.986495], [0.000295, 2.821057, 1.986495], [2.821489, -5e-05, 5.959484], [-0.000295, 2.821943, 5.959484]]}}, {"material": "PbHf₀.₂₅Sn₀.₇₅O₃", "is_an_ordered_model_of_an_alloy": true, "strains_along_the_cell_vectors_in_the_plane_percent": [-2.25, -2.25], "principal_strains_in_the_plane_percent": [-2.25, -2.25], "strain_along_the_growth_percent": 2.47, "mean_bonds_A": {"Hf–O": 2.068, "Sn–O": 2.056}, "mean_B_O_B_angles_degrees": {"in the plane": 157.1, "across the plane": 167.1}, "electronic_permittivity_r2scan": 5.57, "share_of_exact_exchange": 0.179, "orbitals_of_the_edges_r2scan": {"valence": {"O 2s": 0.007, "O 2p": 0.704, "Sn 5p": 0.009, "Pb 6s": 0.268, "Pb 6p": 0.01}, "conduction": {"O 2s": 0.136, "O 2p": 0.057, "Hf 5d": 0.013, "Pb 6p": 0.79}}, "gap_eV": {"r²SCAN": 2.905, "HSE06": 3.496, "dielectric-dependent hybrid": 3.681, "that hybrid with spin–orbit coupling": 3.35}, "structure_before_relaxing_A": {"symbols": ["O", "O", "O", "O", "O", "O", "O", "O", "O", "O", "O", "O", "Hf", "Sn", "Sn", "Sn", "Pb", "Pb", "Pb", "Pb"], "cell": [[5.643, 0.0, 0.0], [0.0, 5.643, 0.0], [0.0, 0.0, 8.276332]], "positions": [[1.269675, 1.551825, -0.206915], [4.091175, 1.269675, 0.206915], [1.551825, 4.373325, -0.206915], [4.373325, 4.091175, 0.206915], [0.282141, 0.0, 2.069083], [2.539359, 2.8215, 2.069083], [1.551825, 1.269675, 4.345081], [4.373325, 1.551825, 3.931251], [1.269675, 4.091175, 4.345081], [4.091175, 4.373325, 3.931251], [-0.282141, 0.0, 6.207249], [3.103641, 2.8215, 6.207249], [0.0, 0.0, 0.0], [2.8215, 2.8215, 0.0], [0.0, 0.0, 4.138166], [2.8215, 2.8215, 4.138166], [2.8215, 0.0, 2.069083], [0.0, 2.8215, 2.069083], [2.8215, 0.0, 6.207249], [0.0, 2.8215, 6.207249]]}, "structure_after_relaxing_A": {"symbols": ["O", "O", "O", "O", "O", "O", "O", "O", "O", "O", "O", "O", "Hf", "Sn", "Sn", "Sn", "Pb", "Pb", "Pb", "Pb"], "cell": [[5.643, 0.0, 0.0], [0.0, 5.643, 0.0], [0.041659, -0.045454, 8.365588]], "positions": [[1.208975, 1.626188, 8.212759], [3.959378, 1.157035, 6e-05], [1.725281, 4.440511, 8.365528], [4.475684, 3.971358, 0.152829], [0.160815, 0.133919, 2.106207], [2.644133, 2.622555, 2.106475], [1.717202, 1.104177, 4.345528], [4.548921, 1.685163, 4.180528], [1.135739, 3.912383, 4.18506], [3.967458, 4.493369, 4.02006], [5.523845, -0.179373, 6.259381], [3.040526, 2.974991, 6.259113], [0.0, 0.0, -0.0], [2.8215, 2.8215, -0.0], [0.02083, -0.022727, 4.182794], [2.84233, 2.798773, 4.182794], [2.783809, 0.053377, 2.079851], [0.069462, 2.770945, 2.121231], [2.900851, -0.098831, 6.285737], [-0.027803, 2.826601, 6.244357]]}}], "superlattice": {"thicknesses_A": {"K₀.₅Ag₀.₅NbO₃": 21.9, "PbHf₀.₂₅Sn₀.₇₅O₃": 27.2}, "atoms_held": [1, 3, 6, 8, 11, 14, 17, 20, 23, 26, 29, 31, 34, 36, 39, 42, 45, 48, 51, 53, 56, 59, 63, 66, 70, 73, 76, 79, 82, 85, 89, 92, 95, 98, 102, 105, 108, 111, 115, 118], "structure_before_relaxing_A": {"symbols": ["O", "O", "O", "O", "O", "O", "O", "O", "O", "O", "O", "O", "O", "O", "O", "O", "O", "O", "O", "O", "O", "O", "O", "O", "O", "O", "O", "O", "O", "O", "O", "O", "O", "Nb", "Nb", "Nb", "Nb", "Nb", "Nb", "Nb", "Nb", "Nb", "Nb", "Nb", "K", "K", "K", "Ag", "Ag", "Ag", "K", "K", "Ag", "Ag", "Ag", "O", "O", "O", "O", "O", "O", "O", "O", "O", "O", "O", "O", "O", "O", "O", "O", "O", "O", "O", "O", "O", "O", "O", "O", "O", "O", "O", "O", "O", "O", "O", "O", "O", "O", "O", "O", "O", "O", "O", "Hf", "Hf", "Hf", "Sn", "Sn", "Sn", "Sn", "Sn", "Sn", "Sn", "Sn", "Sn", "Sn", "Pb", "Pb", "Pb", "Pb", "Pb", "Pb", "Pb", "Pb", "Pb", "Pb", "Pb", "Pb", "Pb"], "cell": [[5.643, 0.0, 0.0], [0.0, 5.643, 0.0], [0.135392, -0.147726, 49.039603]], "positions": [[1.546281, 1.262882, 49.037851], [1.410889, 1.410608, 7.944227], [1.410889, 1.410608, 15.890206], [4.233375, 1.411869, 7.944546], [4.233375, 1.411869, 15.890525], [1.409625, 4.231131, 0.001433], [1.409625, 4.231131, 7.947412], [1.409625, 4.231131, 15.893391], [4.232111, 4.232392, 7.947731], [4.232111, 4.232392, 15.89371], [5.643148, 0.002683, 1.986495], [5.643148, 0.002683, 9.932474], [5.643148, 0.002683, 17.878453], [2.821176, 2.819613, 1.986495], [2.821176, 2.819613, 9.932474], [2.821176, 2.819613, 17.878453], [1.410889, 1.410608, 3.974741], [1.410889, 1.410608, 11.92072], [1.410889, 1.410608, 19.866699], [4.233375, 1.411869, 3.974423], [4.233375, 1.411869, 11.920402], [4.233375, 1.411869, 19.866381], [1.409625, 4.231131, 3.971556], [1.409625, 4.231131, 11.917535], [1.409625, 4.231131, 19.863514], [4.232111, 4.232392, 3.971238], [4.232111, 4.232392, 11.917217], [4.232111, 4.232392, 19.863196], [5.642852, -0.002683, 5.959484], [5.642852, -0.002683, 13.905463], [2.821824, 2.823387, 5.959484], [2.821824, 2.823387, 13.905463], [2.821824, 2.823387, 21.851442], [-0.0, -0.0, 0.0], [5.643, -0.0, 7.945979], [5.643, -0.0, 15.891958], [2.8215, 2.8215, 7.945979], [2.8215, 2.8215, 15.891958], [5.643, -0.0, 3.972989], [5.643, -0.0, 11.918968], [5.643, -0.0, 19.864947], [2.8215, 2.8215, 3.972989], [2.8215, 2.8215, 11.918968], [2.8215, 2.8215, 19.864947], [2.821511, 5e-05, 1.986495], [2.821511, 5e-05, 9.932474], [2.821511, 5e-05, 17.878453], [5.643295, 2.821057, 1.986495], [5.643295, 2.821057, 9.932474], [5.643295, 2.821057, 17.878453], [2.821489, -5e-05, 5.959484], [2.821489, -5e-05, 13.905463], [5.642705, 2.821943, 5.959484], [5.642705, 2.821943, 13.905463], [5.642705, 2.821943, 21.851442], [1.17773, 1.660278, 23.79001], [1.21939, 1.614824, 32.155598], [1.261048, 1.569371, 40.521186], [3.969793, 1.145672, 23.942899], [4.011452, 1.100218, 32.308487], [4.053111, 1.054764, 40.674075], [3.959378, 1.157035, 6e-05], [1.694037, 4.474602, 23.942779], [1.735695, 4.429148, 32.308367], [1.777354, 4.383694, 40.673955], [4.486098, 3.959995, 24.095668], [4.527758, 3.91454, 32.461256], [4.569416, 3.869087, 40.826844], [4.475684, 3.971358, 0.152829], [0.171229, 0.122555, 26.049046], [0.212888, 0.077101, 34.414634], [0.254547, 0.031647, 42.780222], [2.654548, 2.611192, 26.049314], [2.696206, 2.565737, 34.414902], [2.737866, 2.520283, 42.78049], [1.727616, 1.092813, 28.288367], [1.769275, 1.047359, 36.653955], [1.810934, 1.001905, 45.019543], [4.559336, 1.6738, 28.123367], [4.600995, 1.628346, 36.488955], [4.642654, 1.582892, 44.854543], [1.146154, 3.90102, 28.127899], [1.187813, 3.855566, 36.493487], [1.229472, 3.810112, 44.859075], [3.977872, 4.482006, 27.962899], [4.019532, 4.436552, 36.328487], [4.06119, 4.391098, 44.694075], [5.4926, 5.497718, 21.836632], [5.53426, 5.452264, 30.20222], [5.575918, 5.406809, 38.567808], [5.617577, 5.361355, 46.933396], [3.05094, 2.963628, 30.201952], [3.0926, 2.918174, 38.56754], [3.134258, 2.87272, 46.933128], [5.653414, -0.011364, 23.942839], [5.695074, -0.056818, 32.308427], [5.736732, -0.102272, 40.674015], [2.831914, 2.810136, 23.942839], [2.873573, 2.764682, 32.308427], [2.915232, 2.719228, 40.674015], [2.8215, 2.8215, -0.0], [5.674244, -0.034091, 28.125633], [5.715904, -0.079545, 36.491221], [5.757562, -0.124999, 44.856809], [2.852745, 2.78741, 28.125633], [2.894404, 2.741956, 36.491221], [2.936063, 2.696502, 44.856809], [2.794224, 0.042013, 26.02269], [2.835883, -0.003441, 34.388278], [2.877542, -0.048895, 42.753866], [0.079876, 2.759582, 26.06407], [0.121535, 2.714128, 34.429658], [0.163194, 2.668674, 42.795246], [2.869606, -0.064741, 21.862988], [2.911265, 5.532805, 30.228576], [2.952924, 5.487352, 38.594164], [2.994584, 5.441898, 46.959752], [5.625612, 2.815238, 30.187196], [5.66727, 2.769784, 38.552784], [5.70893, 2.72433, 46.918372]]}, "structure_after_relaxing_A": {"symbols": ["O", "O", "O", "O", "O", "O", "O", "O", "O", "O", "O", "O", "O", "O", "O", "O", "O", "O", "O", "O", "O", "O", "O", "O", "O", "O", "O", "O", "O", "O", "O", "O", "O", "Nb", "Nb", "Nb", "Nb", "Nb", "Nb", "Nb", "Nb", "Nb", "Nb", "Nb", "K", "K", "K", "Ag", "Ag", "Ag", "K", "K", "Ag", "Ag", "Ag", "O", "O", "O", "O", "O", "O", "O", "O", "O", "O", "O", "O", "O", "O", "O", "O", "O", "O", "O", "O", "O", "O", "O", "O", "O", "O", "O", "O", "O", "O", "O", "O", "O", "O", "O", "O", "O", "O", "O", "Hf", "Hf", "Hf", "Sn", "Sn", "Sn", "Sn", "Sn", "Sn", "Sn", "Sn", "Sn", "Sn", "Pb", "Pb", "Pb", "Pb", "Pb", "Pb", "Pb", "Pb", "Pb", "Pb", "Pb", "Pb", "Pb"], "cell": [[5.643, 0.0, 0.0], [0.0, 5.643, 0.0], [0.135392, -0.147726, 49.039603]], "positions": [[1.416819, 1.333985, 48.828819], [1.410889, 1.410608, 7.944227], [1.440047, 1.397714, 15.834329], [4.233375, 1.411869, 7.944546], [4.258775, 1.418055, 15.891797], [1.540887, 4.396444, -0.135393], [1.409625, 4.231131, 7.947412], [1.444586, 4.247557, 15.89366], [4.232111, 4.232392, 7.947731], [4.273108, 4.221361, 15.95179], [5.706566, 0.08015, 1.960422], [5.643148, 0.002683, 9.932474], [5.708923, 0.104434, 17.884753], [2.697552, 2.758364, 2.01449], [2.821176, 2.819613, 9.932474], [2.713587, 2.754884, 17.886926], [1.384228, 1.412356, 4.04858], [1.410889, 1.410608, 11.92072], [1.29539, 1.503684, 20.03732], [4.200356, 1.361415, 3.969813], [4.233375, 1.411869, 11.920402], [4.09065, 1.266806, 19.880298], [1.424577, 4.248996, 3.985173], [1.409625, 4.231131, 11.917535], [1.515518, 4.3402, 19.880168], [4.263122, 4.187727, 3.899289], [4.232111, 4.232392, 11.917217], [4.342437, 4.108102, 19.659246], [5.616678, -0.048077, 5.958842], [5.642852, -0.002683, 13.905463], [2.845356, 2.836396, 5.960086], [2.821824, 2.823387, 13.905463], [3.011747, 2.972515, 21.831499], [0.014099, 0.003702, 0.029882], [5.643, 0.0, 7.945979], [5.530417, 0.006841, 15.895545], [2.8215, 2.8215, 7.945979], [2.684167, 2.814274, 15.896344], [5.642287, 0.150105, 4.000943], [5.643, 0.0, 11.918968], [5.786314, 0.008076, 19.872364], [2.815683, 2.955423, 3.944292], [2.8215, 2.8215, 11.918968], [2.990308, 2.816885, 19.869135], [2.833138, 0.022355, 1.978808], [2.821511, 5e-05, 9.932474], [2.834096, -0.011572, 17.8574], [5.667184, 2.893215, 1.987184], [5.643295, 2.821057, 9.932474], [5.671136, 2.823958, 17.86582], [2.820272, 0.030893, 5.970333], [2.821489, -5e-05, 13.905463], [5.640055, 2.897847, 5.982875], [5.642705, 2.821943, 13.905463], [5.684888, 2.874658, 21.954206], [1.167826, 1.682755, 23.692173], [1.21939, 1.614824, 32.155598], [1.263378, 1.566962, 40.52552], [3.941546, 1.125443, 23.944075], [4.011452, 1.100218, 32.308487], [4.055356, 1.053375, 40.677537], [4.130455, 1.226816, -0.119476], [1.725351, 4.511586, 23.942128], [1.735695, 4.429148, 32.308367], [1.779044, 4.381795, 40.675891], [4.45491, 4.005521, 24.154215], [4.527758, 3.91454, 32.461256], [4.570461, 3.86795, 40.82925], [4.446797, 4.06869, 0.101637], [0.186579, 0.150435, 26.03346], [0.212888, 0.077101, 34.414634], [0.258958, 0.024744, 42.788447], [2.635248, 2.606963, 26.035122], [2.696206, 2.565737, 34.414902], [2.743877, 2.519225, 42.785501], [1.72795, 1.097979, 28.307752], [1.769275, 1.047359, 36.653955], [1.829055, 0.985455, 45.026907], [4.562908, 1.673012, 28.107134], [4.600995, 1.628346, 36.488955], [4.65632, 1.584449, 44.862309], [1.151473, 3.902617, 28.113663], [1.187813, 3.855566, 36.493487], [1.231588, 3.799527, 44.870566], [3.9948, 4.471083, 27.950938], [4.019532, 4.436552, 36.328487], [4.064382, 4.389209, 44.703226], [5.455239, 5.451642, 21.826066], [5.537534, 5.453342, 30.197811], [5.575918, 5.406809, 38.567808], [5.617218, 5.332119, 46.948494], [3.053117, 2.960151, 30.197363], [3.0926, 2.918174, 38.56754], [3.151463, 2.853553, 46.933784], [5.666712, -0.011498, 23.927703], [5.695074, -0.056818, 32.308427], [5.738737, -0.103432, 40.678349], [2.838082, 2.819702, 23.929516], [2.873573, 2.764682, 32.308427], [2.916762, 2.717299, 40.675808], [2.828286, 2.813847, -0.019468], [5.683664, -0.03112, 28.116746], [5.715904, -0.079545, 36.491221], [5.763944, -0.127583, 44.87108], [2.854817, 2.784051, 28.116726], [2.894404, 2.741956, 36.491221], [2.942622, 2.690658, 44.859823], [2.824751, 0.021194, 26.012404], [2.835883, -0.003441, 34.388278], [2.881447, -0.055586, 42.755775], [0.080908, 2.76187, 26.06169], [0.121535, 2.714128, 34.429658], [0.163071, 2.668822, 42.803513], [2.919279, -0.003696, 21.983037], [2.913425, 5.534627, 30.229608], [2.952924, 5.487352, 38.594164], [3.001429, 5.450211, 46.954889], [5.629191, 2.81486, 30.180082], [5.66727, 2.769784, 38.552784], [5.714599, 2.747922, 46.948578]]}}, "run_times": ["r²SCAN relaxation of a strained layer in the DFT code, 4 runs (20 atoms): 32 to 111 s each on 16 vCPUs (AMD EPYC, Intel Xeon).", "r²SCAN bands and permittivity of a strained layer in the DFT code, 2 runs (20 atoms): 66 to 186 s each on 16 vCPUs (AMD EPYC, Intel Xeon).", "r²SCAN, HSE06, dielectric-dependent hybrid and spin–orbit levels of a strained layer in the DFT code, 2 runs (20 atoms): 111 to 163 s each on 16 vCPUs (AMD EPYC).", "r²SCAN relaxation of the superlattice (120 atoms): 422 s on 16 vCPUs (Intel Xeon)."]}